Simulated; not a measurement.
{"formula": "Li3WO4", "space_group": "P-1", "property": "spin–orbit splittings at the band edges", "method": {"name": "r²SCAN with spin–orbit coupling", "program": "dft", "known_error": "In our tests on 11 semiconductors with no atom heavier than tellurium, r²SCAN's split-off energies were typically 5% under the measured ones (in Carrier and Wei, arXiv:cond-mat/0403409), while its gaps are usually too narrow, and its spin splittings have had only one test against measurement (Sakano et al., arXiv:1205.3005)."}, "notes": ["The bands, and so the gap, were made self-consistent with spin–orbit coupling, with no atom moved.", "The crystal has an inversion, which with time reversal keeps every level twofold, so no band's spins are split.", "Coordinates of k are in the reciprocal axes of the conventional cell.", "The remaining notes are on the crystal's structure and ground state.", "A U works against bonds between atoms of Mo or W, and favours moments in their place. There are such bonds in this crystal, whose energy above the hull may therefore be much too high, unless the competing phases have them too.", "In our tests on oxides, the gap in r²SCAN with a U missed measured ones by 0.5 eV on average, and was about as often too wide as too narrow."], "caution": "The crystal's structure or ground state is in some doubt; see the notes after the results.", "structure": {"cell": {"a": 5.041, "b": 5.267, "c": 5.822, "alpha": 88.75, "beta": 88.81, "gamma": 68.76}, "sites": [["Li", "2i", 0.2303, 0.4888, 0.1087], ["Li", "2i", 0.2308, 0.0077, 0.8928], ["Li", "2i", 0.2563, 0.0249, 0.361], ["W", "2i", 0.2753, 0.511, 0.6279], ["O", "2i", 0.0096, 0.7049, 0.3848], ["O", "2i", 0.0222, 0.7423, 0.857], ["O", "2i", 0.4785, 0.2624, 0.8449], ["O", "2i", 0.4905, 0.758, 0.6301]], "relaxed_in": "r²SCAN+U (U = 3 eV on W)", "starting_structure": "a calculated one from the Alexandria database"}, "values": {"r²SCAN_gap_without_the_coupling_eV": 1.11, "r²SCAN_gap_with_the_coupling_eV": 1.1, "valence_top_at": "near k = (0, 0.08, 0.42)", "conduction_bottom_at": "near k = (0.21, 0.21, 0)", "valence_spin_splitting_meV": 0, "valence_spin_splitting_coefficient_α_eV_Å": 0, "conduction_spin_splitting_meV": 0, "conduction_spin_splitting_coefficient_α_eV_Å": 0}, "ground_state": {"method": "r²SCAN+U", "program": "dft", "energy_above_hull_meV_per_atom": 51, "magnetic_order": "none"}, "notes_on_the_results": {"notes": ["Without the coupling, neither edge is a threefold level that lies clear of the other bands, so no split-off energy is given.", "The remaining notes are on the crystal's structure and ground state.", "The crystal's relaxation began in space group P2/c with 16 atoms in the primitive cell, and didn't keep that symmetry.", "The lowest calculated mixture of competing phases rests on the fitted energy of W, with which that metal's compounds are usually off by 0.1 eV for each of its atoms, and seldom by over 0.3. Alloys and other metal-rich compounds of W are left out in r²SCAN+U, and one of them might lower the mixture."]}, "run_times": {"this_property": ["r²SCAN single point (16 atoms, 64 k-points): 19 s on 4 vCPUs (Intel Xeon).", "r²SCAN single point (16 atoms, 280 k-points): 11 s on 16 vCPUs (Intel Xeon).", "r²SCAN single point with band energies (16 atoms, 64 k-points, bands at 197 k-points): 12 s on 16 vCPUs (Intel Xeon).", "r²SCAN single point with band energies (16 atoms, 64 k-points, bands at 30 k-points): 22 s on 4 vCPUs (Intel Xeon).", "r²SCAN+SOC single point with band energies (16 atoms, 64 k-points, with a search for the band edges over many further k-points): 33 s on 16 vCPUs (Intel Xeon).", "Together these used 18 vCPU-minutes."]}}